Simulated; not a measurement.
{"step": "Al(CH2CHCH2)(C2H5)2* → Al(C2H5)2* + CH2CHCH2*", "face": "NiAl(110)", "about": "Part of a network of reactions for the thermal atomic layer deposition of NiAl on itself. The slab was cut from the crystal at rev-vdW-DF2's lattice (a = 2.881 Å), and is 6.2 Å thick, with its lowest 50% of atoms held and Al and Ni outermost. In rev-vdW-DF2 it had the lowest surface energy of 8 endings of 5 low-index faces that aren't polar, each in its smallest cell, at chemical potentials midway between those of the film's equilibria with its two neighbouring solids. In rev-vdW-DF2's tests of this slab with Cl, CO and an adatom, a finer k-mesh than the energies' moved an energy of adsorption by up to 0.02 eV (1.2%), a wider cell (where the site was the same) by 0.01 eV (1.1%), and more held layers by 0.04 eV (2.9%), where the percentages are of those energies' mean size.", "method": "Plane-wave PAW DFT in our DFT code. rev-vdW-DF2 made the structures and vibrations, from starts that learned potentials proposed, and r²SCAN+rVV10, optB88-vdW and RPBE are single points on those structures. optB88-vdW is close kin to rev-vdW-DF2, so their agreement shows little, and RPBE has no dispersion, so it binds large fragments too weakly. A star marks what is adsorbed. Each fragment is alone in its cell on a clean face, where a film that grows is crowded and rough. Energies are electronic, with no zero-point energy unless they say so. The slab is Al32Ni32, with its lowest 32 atoms held, in a cell of 0.94 nm² by 25 Å, with a dipole correction. Its k-mesh is 2×2 shifted for structures and 3×3 for energies, which are extrapolated from a Gaussian smearing of 0.2 eV. Each energy had a search for lower electronic states. rev-vdW-DF2's also tested for a magnet, and the other methods have spin only where it found one. Wavenumbers are with the slab held still, so by the reduced mass the stretch of a bond to one of its atoms is too low, by up to about half where that atom is much the lighter. Reactants and products are each at their lowest found, and apart, from runs that aren't among those timed here. Free molecules and solids were relaxed in rev-vdW-DF2 too, in cells and meshes of their own, and each method has one cutoff for them and the slab. Atoms count as bonded within 1.22 times the sum of their covalent radii plus 0.1 Å, and hollows of different stacking aren't told apart.", "search": "The learned potential PET-MAD began 32 scans, and refined the lowest, which it also tried at 24 other places. Another learned potential climbed from 32 copies of the lowest tops. DFT tried 2 of the lowest paths, and a lower one may exist. Moves between sites and conformers are taken to be faster than the step. One calculator jumped between all these structures, which is the likely cause of any warning on its trajectory's energy.", "known_errors": ["Against 15 barriers of small molecules on Ru, Rh, Ir and NiAl, derived from measurements (three are those of functionals that match molecular beams, one of them RPBE), the mean absolute error was 0.41 eV (46% of the mean size) in rev-vdW-DF2, 0.50 (55%) in r²SCAN+rVV10, 0.35 (39%) in optB88-vdW and 0.16 (18%) in RPBE. On average rev-vdW-DF2 put the 7 from the gas 0.56 eV (77%) too low, the 5 splittings on the surface 0.29 eV (31%) too low and the 3 recombinations 0.28 eV (22%) too high. In rev-vdW-DF2, 29 differences between them of over 0.2 eV (0.87 on average) were 58% off, and 86% had the right sign. So rev-vdW-DF2 missed our pass mark (0.2 eV and 25%, with differences under 50% off and 85% right in sign). RPBE met it. Trends between faces are barely tested. No measured case had a halogen, a precursor or a large ligand, or was on Mo or a silicide.", "In all 26 whole reactions that were checked against tabulated enthalpies (of metal halides, carbonyls and RuO₄), all four methods put the way from the gaseous precursor to the film too far uphill, by a mean 1.6 to 1.9 eV a molecule (47% to 57% of the mean size). Their spread doesn't show this error, and how it's shared among the steps is unknown.", "A random 162 steps were searched again on PET-MAD alone, about three times as hard and from another seed. In rev-vdW-DF2 its top was over 0.1 eV lower (about 14% of a typical barrier) in 24, and that much higher in 11. Only 10 of the lower ones were converged saddles that lead to the products, and those were at most 0.5 eV lower.", "As a test of the program alone, VASP made r²SCAN+rVV10 single points on the same structures for 1099 steps of smaller fragments without spin. Its barriers differed from our DFT code's by a mean 0.004 eV (0.6% of their mean size), and by at most 0.03."], "outcome": "The top is a saddle that was converged on DFT's forces, with a negative curvature along its mode. DFT relaxations from its two sides gave the structures before and after it. Those could stop at 0.05 eV/Å, so either may be a shelf and no true minimum.", "top_above_the_reactants_eV": {"rev-vdW-DF2": 0.15, "r²SCAN+rVV10": 0.17, "optB88-vdW": 0.17, "RPBE": 0.0, "range": "0.17 eV, 139% of their mean size (0.02 eV without RPBE)"}, "top_above_the_free_molecule_eV": {"rev-vdW-DF2": -1.33, "r²SCAN+rVV10": -1.55, "optB88-vdW": -1.3, "RPBE": 0.12, "range": "1.67 eV, 155% of their mean size (0.25 eV without RPBE)", "signs": "differ, but only by RPBE's"}, "reaction_energy_eV": {"rev-vdW-DF2": -0.17, "r²SCAN+rVV10": -0.15, "optB88-vdW": -0.15, "RPBE": -0.42, "range": "0.27 eV, 121% of their mean size (0.02 eV without RPBE)", "signs": "agree"}, "rates": {"about": "By transition-state theory, at kT/h over the highest in free energy of the top and the two sides, with no tunnelling, diffusion or count of equivalent paths. Where two fragments meet, a constant is per site, and is to be multiplied by both coverages. The adsorbate's atoms vibrate harmonically on a rigid slab, with imaginary modes and those under 50 cm⁻¹ raised to that, which understates the entropy of what is loosely bound.", "°C": [200, 300, 400], "forward": {"rev-vdW-DF2_zero_point_change_to_the_top_eV": 0.0, "rev-vdW-DF2_prefactor_over_the_top_at_300_°C_per_s": "8.4e+12", "log10_rate_constant_per_s": {"rev-vdW-DF2": [11.3, 11.6, 11.8], "r²SCAN+rVV10": [11.0, 11.4, 11.6], "optB88-vdW": [11.0, 11.4, 11.6], "RPBE": [12.9, 12.9, 13.0], "range": [1.9, 1.5, 1.4], "range_without_RPBE": [0.3, 0.2, 0.2]}}, "backward": {"rev-vdW-DF2_zero_point_change_to_the_top_eV": 0.01, "rev-vdW-DF2_prefactor_over_the_top_at_300_°C_per_s": "9.2e+11", "log10_rate_constant_per_s": {"rev-vdW-DF2": [8.4, 9.0, 9.5], "r²SCAN+rVV10": [8.4, 9.0, 9.4], "optB88-vdW": [8.4, 9.0, 9.4], "RPBE": [7.4, 8.2, 8.7], "range": [1.0, 0.8, 0.8], "range_without_RPBE": [0.0, 0.0, 0.1]}}, "from_the_gas": {"about": "Of an ideal gas that is trapped at every collision, and then either leaves or takes this step, on 15 sites a nm².", "collisions_per_site_and_s_at_10_Pa": [7200.0, 6500.0, 6000.0], "log10_chance_per_collision": {"rev-vdW-DF2": [0.0, 0.0, 0.0], "r²SCAN+rVV10": [0.0, 0.0, 0.0], "optB88-vdW": [0.0, 0.0, 0.0], "RPBE": [-7.3, -7.0, -6.7], "range": [7.3, 7.0, 6.7], "range_without_RPBE": [0.0, 0.0, 0.0]}}}, "in_rev-vdW-DF2": {"apart": {"Al(CH2CHCH2)(C2H5)2*": "Al to 1 Al and 1 Ni; C to 1 Ni (×2); C to 1 Al", "Al(C2H5)2*": "Al to 2 Al and 2 Ni", "CH2CHCH2*": "C to 1 Ni (×2); C to 1 Al"}, "along_the_path": {"before": {"eV_against_the_top_on_the_structures_mesh": -0.1, "parting_Al1–C21_Å": 2.44, "bonded": "Al to 2 Al and 2 Ni; C to 1 Ni (×3)"}, "top": {"eV_against_the_top_on_the_structures_mesh": 0.0, "parting_Al1–C21_Å": 3.39, "bonded": "Al to 1 Ni; C to 1 Ni (×3)"}, "after": {"eV_against_the_top_on_the_structures_mesh": -0.21, "parting_Al1–C21_Å": 4.64, "bonded": "Al to 2 Al and 2 Ni; C to 1 Ni (×3)"}}, "at_the_top": {"bonds_to_the_slab_Å": {"Al1–Ni(s)": [2.33], "C16–Ni(s)": [2.09], "C19–Ni(s)": [2.21], "C21–Ni(s)": [2.07]}, "own_bonds_Å": {"Al1–C2": 2.0, "C2–C5": 1.54, "Al1–C9": 2.0, "C9–C12": 1.54, "C16–C19": 1.41, "C19–C21": 1.46}, "bader_charge_e": 0.13, "bader_charges_e": {"Al1": 2.0, "C2": -0.65, "C5": 0.02, "C9": -0.65, "C12": 0.03, "C16": -0.17, "C19": -0.13, "C21": -0.18}, "work_function_eV": {"clean": 4.89, "with_it": 4.25}, "d_band_centre_of_the_bonded_atoms_when_clean_eV": -1.53, "largest_move_of_a_slab_atom_Å": 0.28, "wavenumbers_cm-1": "12i 35 51 62 69 74 91 111 118 122 143 155 208 226 255 281 289 336 408 463 519 552 596 622 642 726 857 882 892 900 922 926 931 964 966 969 988 1154 1159 1167 1202 1207 1213 1350 1356 1359 1380 1387 1413 1433 1440 1449 1451 1454 2886 2893 2902 2903 2929 2931 2953 2953 2954 2967 2968 2972 2998 3023 3093", "structure_Å": "Al1 0.00 0.00 2.15; C2 -1.16 1.18 3.28; H3 -1.44 2.12 2.78; H4 -0.54 1.46 4.15; C5 -2.42 0.45 3.76; H6 -3.00 1.05 4.47; H7 -3.10 0.21 2.92; H8 -2.18 -0.51 4.26; C9 1.20 -1.14 3.28; H10 1.52 -2.05 2.74; H11 0.56 -1.47 4.11; C12 2.45 -0.43 3.84; H13 3.15 -0.13 3.04; H14 3.02 -1.08 4.52; H15 2.19 0.48 4.41; C16 3.08 5.07 2.14; H17 2.18 5.63 2.43; H18 4.02 5.52 2.48; C19 3.00 3.66 2.08; H20 3.91 3.10 2.30; C21 1.75 2.90 2.05; H22 1.84 1.96 2.61; H23 0.88 3.47 2.41; Ni(s) -0.11 -0.10 -0.18; Ni(s) 3.25 4.63 0.10; Ni(s) 1.57 2.31 0.07"}}, "notes": ["In RPBE the reactant lies above the free molecule at this structure, so that method's rates here mean little.", "No barrier was sought between the gas and its adsorbed state."], "run_times": ["a search for a fragment's poses with the learned potential PET-MAD (87 atoms): 775 s on 16 vCPUs (Intel Xeon).", "a search for a step's saddles with the learned potential PET-MAD (87 atoms): 714 s on 16 vCPUs (AMD EPYC).", "rev-vdW-DF2 search for a saddle and its ends in our DFT code, with the learned potential PET-MAD choosing the steps, 2 runs (87 atoms): 139 to 1,517 s each on 16 vCPUs (AMD EPYC).", "rev-vdW-DF2 relaxation of a slab in our DFT code (64 atoms): 23 s on 16 vCPUs (AMD EPYC).", "rev-vdW-DF2 single point on a slab in our DFT code, with a search for lower electronic states, 3 runs (64 to 87 atoms): 12 to 293 s each on 16 vCPUs (AMD EPYC).", "r²SCAN+rVV10 single point on a slab in our DFT code, with a search for lower electronic states, 2 runs (64 to 87 atoms): 68 to 133 s each on 16 vCPUs (AMD EPYC).", "optB88-vdW single point on a slab in our DFT code, with a search for lower electronic states, 2 runs (64 to 87 atoms): 25 to 53 s each on 16 vCPUs (AMD EPYC).", "RPBE single point on a slab in our DFT code, with a search for lower electronic states, 2 runs (64 to 87 atoms): 17 to 38 s each on 16 vCPUs (AMD EPYC).", "searches for saddles and their ends with a learned potential, and not DFT (87 atoms): 25 s on one shared H100.", "rev-vdW-DF2 force constants of an adsorbate by finite differences in our DFT code, 4 runs (87 atoms): 505 to 632 s each on 16 vCPUs (AMD EPYC)."]}